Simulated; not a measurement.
{"film": "amorphous Si₂N₂O", "guest": "Be", "charge": "0", "method": "Plane-wave PAW DFT in our DFT code, at Γ, in fixed periodic cells with one added atom of the guest. Many starts were proposed by a learned potential, and r²SCAN found every structure here, with a cutoff of 330 eV, coarse grids and a held total spin. Energies are single points at those structures, with a free spin and the program's search for lower electronic states, in r²SCAN, r²SCAN+rVV10 and PBEsol at 570 eV, and in HSE06 and DD-PBE0 at 510 eV. (The cutoffs are smooth, and the program's warnings quote their upper ends, 10% higher.) Another method may prefer another site, spin or path than r²SCAN's. DD-PBE0 is PBE0 with 1/ε∞ of exact exchange, here 0.3. A full shell with a wide gap was tested for a magnetic state only in r²SCAN. There is no spin–orbit coupling, and no thermal or zero-point term. A cell's highest filled and lowest empty Kohn–Sham levels are given where they lie at the guest, shifted for its images, which can put them outside the gap.", "cells": "The film is modelled by 6 periodic cells, with no surface, which were chosen from 32 for a low energy, a wide gap and few dangling bonds. First the learned potential PET-MAD-S 1.6 quenched 1 from the melt at a median rate of about 60 K/ps, with springs to keep hot anions from pairing; learned NEP potentials quenched 5 from the melt at a median rate of about 4 K/ps and a chosen density, with springs against gas molecules, and the learned PET-MAD-S 1.6 annealed those. r²SCAN, in an earlier build of our DFT code, then aged each by keeping whichever of over 100 local disturbances lowered it, and r²SCAN+rVV10 relaxed it to zero stress. This record uses 3 of them.", "check_against_measurements": "This film and charge haven't been checked. In the method's main check, which it missed, singly charged ions' barriers in SiO₂ and As₂Se₃ were about a quarter too low. Six looser comparisons were from 56% too low to 31% too high, and four disputed or doubtful measurements were missed by factors of 2 to 9.", "known_errors": "Cells' barriers scatter by a median 21% of their mean. A missed chain leaves a barrier too high, and a missed site too low. Searched twice as hard from another seed, 11 barriers under 2.8 eV moved by a mean of 7% (37% at worst). Higher ones are usually too high: 11 moved by a mean of 12% (39% at worst), mostly downwards. The RPA, at r²SCAN's structures, differed from 113 full shells' barriers by a mean of 4%, and VASP's r²SCAN from 14 barriers by 1%. In cells four times as large, 9 barriers at charge +1 moved by a mean of 1.4%, and 3 other saddles weren't found again. Real films have rarer and deeper traps, and other defects, than a few small cells do.", "film_alone": {"atoms_in_a_cell": {"N": 44, "O": 22, "Si": 44}, "density_g_per_cm3": 2.84, "r²SCAN_permittivity_at_Γ_as_a_median_of_three_cells": {"static": 6.3, "optical": 3.3}, "gap_at_Γ_eV": {"r²SCAN": 3.74, "r²SCAN+rVV10": 3.68, "PBEsol": 3.19, "HSE06": 4.68, "DD-PBE0": 5.89}, "flaws_summed_over_these_cells": {"O with 3 bonds": 1, "Si with 5 bonds": 1, "N with 4 bonds": 1, "N with 2 bonds": 1}}, "definitions": "A cell's barrier is the highest top on the lowest chain of hops found that takes the guest from its lowest site to a site at least 10 Å away, and counts from the lowest site. The search, in r²SCAN, pulled the guest from the low sites in many directions, ran elastic bands between some of them, converged the saddles that mattered, and relaxed to both sides of each. The other methods were run only at the first site and r²SCAN's one or two highest tops, so they can miss their own highest. It's that atom's own barrier, with no field and no other defect. The charge is the whole cell's, and the barrier has no correction for its images. The film's strain energy is that of its atoms as they stand, with the guest taken away, over the untouched film. Its lasting change compares the last site with the first, each emptied and relaxed. Two of the film's atoms count as bonded up to 0.33 Å over their covalent radii's sum, unless both are Si, Ge, B or P and they share two or more N, O or C neighbours. A bond is listed as broken or made only if their distance also changes by over 0.5 Å, and a metal's contacts with metals, Si or Ge aren't listed.", "this_charge's_mean_energy_over_the_stablest_at_mid-gap_eV": {"r²SCAN": 0.0, "HSE06": 0.0}, "methods_spread_percent_of_r²SCAN's": 17, "methods_agree_on_the_cells'_order": true, "by_cell": {"cell 1": {"search": "15 paths that a learned potential proposed, 694 pulls (139 of them drawing together atoms of the film that had lost a bond) and 25 bands met 215 sites and 77 converged saddles, in 23,454 force calls, of which the last 7,488 gained little or nothing.", "r²SCAN": {"lowest_site": {"film's_bonds_changed": {"broken": {"Si–O": 1}}, "neighbours_Å": "O 1.50, O 1.63, Si 2.17", "guest's_Bader_charge_e": 1.68, "cell's_moment_μB": 0, "film's_strain_energy_eV": 3.77, "atoms_within_3.6_Å_of_the_guest_xyz": "O 1.07 -0.21 1.02; O 0.67 1.01 -1.10; Si -2.07 0.02 0.63; Si 0.69 0.75 2.25; Si 1.62 1.87 0.04; N 0.69 2.32 1.47; Si -0.23 1.89 -2.22; N -2.29 -1.68 0.79; O -0.67 0.30 3.01; N -2.94 0.60 -0.83; N -1.88 -1.61 -2.01; Si -2.38 -0.02 -2.27; N -1.23 2.81 -1.20; N 3.14 1.15 0.16; N -1.18 0.82 -3.15"}, "highest_top": {"distance_from_the_lowest_site_Å": 9.3, "film's_bonds_changed_since_then": {"broken": {"Si–N": 1}, "made": {"Si–O": 1}}, "neighbours_Å": "O 1.54, N 1.70, N 1.75, O 1.80", "guest's_Bader_charge_e": 1.73, "cell's_moment_μB": 0.0, "guest's_Hirshfeld_moment_μB": 0.01, "film's_strain_energy_eV": 6.15, "atoms_within_3.6_Å_of_the_guest_xyz": "O -0.40 -1.38 0.57; N 1.21 0.28 1.16; N -0.78 1.11 -1.11; O 1.11 -0.53 -1.31; Si 2.18 0.15 -0.21; Si 0.19 0.29 -2.40; Si 0.86 -1.18 1.96; Si -2.00 -1.64 0.67; N -2.51 -0.99 -0.88; Si -2.50 0.69 -1.17; N 2.36 1.75 -0.77; Si 0.37 2.36 1.92; Si -0.83 2.90 -0.94; N -2.63 -0.57 1.89; O -0.40 -1.38 3.00; N -0.79 1.35 2.96; N -0.70 3.24 0.72; N -0.83 -0.73 -3.26; Si -2.00 -1.61 -2.35; Si -1.50 -0.18 3.17; O -3.25 1.38 0.08"}, "hops": [{"top_eV": 0.78, "neighbours_at_the_top_Å": "O 1.45, Si 2.06, N 2.16", "next_site_eV": 0.06, "neighbours_there_Å": "O 1.47, O 1.67, N 1.75", "guest_moves_Å": 2.5, "film's_largest_move_Å": 1.0, "lesser_sites_passed": 1}, {"top_eV": 0.5, "neighbours_at_the_top_Å": "O 1.49, O 1.59, N 1.72", "next_site_eV": 0.27, "neighbours_there_Å": "O 1.56, O 1.63, N 1.91, N 1.92", "guest_moves_Å": 0.7, "film's_largest_move_Å": 0.9, "lesser_sites_passed": 1}, {"top_eV": 2.63, "neighbours_at_the_top_Å": "O 1.58, N 1.74, N 2.09", "next_site_eV": 0.44, "neighbours_there_Å": "N 1.61, O 1.66, N 1.69", "guest_moves_Å": 5.3, "film's_largest_move_Å": 1.5, "lesser_sites_passed": 10}, {"top_eV": 2.83, "neighbours_at_the_top_Å": "O 1.54, N 1.70, N 1.75, O 1.80", "next_site_eV": 1.5, "neighbours_there_Å": "O 1.52, N 1.65, N 1.78, O 1.79", "guest_moves_Å": 2.8, "film's_largest_move_Å": 1.3, "lesser_sites_passed": 3}, {"top_eV": 2.38, "neighbours_at_the_top_Å": "O 1.46, N 1.52", "next_site_eV": 0.81, "neighbours_there_Å": "N 1.58, O 1.62, O 1.78, N 1.91", "guest_moves_Å": 2.2, "film's_largest_move_Å": 0.5}, {"top_eV": 2.08, "neighbours_at_the_top_Å": "O 1.57, N 1.69, N 1.82", "next_site_eV": 2.01, "neighbours_there_Å": "O 1.60, N 1.74, O 1.75, N 1.75", "guest_moves_Å": 1.3, "film's_largest_move_Å": 0.5, "lesser_sites_passed": 1}], "film's_bonds_changed_at_the_end": {"broken": {"Si–N": 1}, "made": {"Si–N": 1, "Si–O": 1}}, "lasting_change_in_the_film_eV": -1.31}}, "cell 2": {"search": "11 paths that a learned potential proposed, 276 pulls (92 of them drawing together atoms of the film that had lost a bond) and 18 bands met 170 sites and 45 converged saddles, in 14,988 force calls, of which the last 7,687 gained little or nothing.", "r²SCAN": {"lowest_site": {"film's_bonds_changed": {"broken": {"Si–N": 1, "Si–O": 3}, "made": {"Si–N": 1, "Si–Si": 1}}, "neighbours_Å": "O 1.53, O 1.62, N 1.64", "cell's_moment_μB": 0, "film's_strain_energy_eV": 6.3, "atoms_within_3.6_Å_of_the_guest_xyz": "O -0.53 -0.39 1.39; O -0.52 0.45 -1.47; N 1.62 -0.18 -0.17; Si 0.10 -0.21 -2.78; Si 2.35 0.71 -1.34; Si 2.72 -0.60 1.04; O 0.57 -1.70 -2.38; Si -0.78 -1.63 2.39; N 0.41 -3.19 0.06; O 2.36 0.29 2.35; N 1.97 2.41 -1.40; Si 1.13 -2.93 -1.48; N -3.18 1.25 -0.79"}, "highest_top": {"distance_from_the_lowest_site_Å": 7.8, "film's_bonds_changed_since_then": {"broken": {"Si–N": 1, "Si–O": 1, "Si–Si": 1}, "made": {"Si–N": 1, "Si–O": 4, "Si–Si": 1}}, "neighbours_Å": "O 1.69, O 1.73, N 1.79, O 2.15", "guest's_Bader_charge_e": 1.76, "cell's_moment_μB": 0, "film's_strain_energy_eV": 7.44, "atoms_within_3.6_Å_of_the_guest_xyz": "O 0.25 -1.55 -0.60; O -1.68 -0.27 -0.26; N -0.06 1.70 0.56; O -0.84 0.10 1.98; Si -1.82 1.10 0.79; N 1.34 0.95 -1.70; Si -1.47 -1.85 -0.72; Si 0.93 2.30 -0.69; Si 0.19 -0.86 2.78; Si 1.05 -2.70 0.40; N 0.20 -2.30 1.82; N -2.21 2.18 -0.58; Si 0.13 2.77 1.96; O 1.76 -0.42 2.88; O -1.89 -2.01 -2.22; O 2.37 2.68 0.06"}, "hops": [{"top_eV": 2.28, "neighbours_at_the_top_Å": "O 1.54, N 1.59, O 1.72", "next_site_eV": 1.56, "neighbours_there_Å": "O 1.50, N 1.61, N 1.79", "guest_moves_Å": 1.8, "film's_largest_move_Å": 1.2, "lesser_sites_passed": 1}, {"top_eV": 3.69, "neighbours_at_the_top_Å": "O 1.51, N 1.70, N 1.77", "next_site_eV": 2.2, "neighbours_there_Å": "O 1.49, N 1.73, O 1.79", "guest_moves_Å": 1.3, "film's_largest_move_Å": 1.5, "lesser_sites_passed": 1}, {"top_eV": 4.31, "neighbours_at_the_top_Å": "O 1.55, N 1.66, N 1.76", "next_site_eV": 3.3, "neighbours_there_Å": "O 1.60, N 1.68, O 1.72, N 1.88, Si 2.20", "guest_moves_Å": 3.4, "film's_largest_move_Å": 0.9, "lesser_sites_passed": 2}, {"top_eV": 5.0, "neighbours_at_the_top_Å": "O 1.49, O 1.69, N 1.75", "next_site_eV": 4.69, "neighbours_there_Å": "O 1.49, O 1.72, N 1.79, O 1.89, Si 2.28", "guest_moves_Å": 2.6, "film's_largest_move_Å": 0.6}, {"top_eV": 5.38, "neighbours_at_the_top_Å": "O 1.69, O 1.73, N 1.79, O 2.15", "next_site_eV": 4.63, "neighbours_there_Å": "N 1.60, O 1.62, O 1.68", "guest_moves_Å": 1.6, "film's_largest_move_Å": 0.8}, {"top_eV": 5.07, "neighbours_at_the_top_Å": "O 1.50, N 1.60, Si 2.40", "next_site_eV": 4.76, "neighbours_there_Å": "O 1.57, N 1.67, N 1.93", "guest_moves_Å": 2.5, "film's_largest_move_Å": 0.6, "lesser_sites_passed": 3}], "film's_bonds_changed_at_the_end": {"broken": {"Si–N": 1, "Si–O": 1, "Si–Si": 1}, "made": {"Si–N": 1, "Si–O": 4, "Si–Si": 1}}, "lasting_change_in_the_film_eV": 0.41}}, "cell 3": {"search": "13 paths that a learned potential proposed, 603 pulls (232 of them drawing together atoms of the film that had lost a bond) and 15 bands met 253 sites and 83 converged saddles, in 22,309 force calls, of which the last 7,504 gained little or nothing.", "r²SCAN": {"lowest_site": {"film's_bonds_changed": {"broken": {"Si–N": 5, "Si–O": 1}, "made": {"Si–N": 4, "Si–Si": 1}}, "neighbours_Å": "O 1.47, N 1.56, N 1.59", "guest's_Bader_charge_e": 1.74, "cell's_moment_μB": 0, "film's_strain_energy_eV": 6.55, "atoms_within_3.6_Å_of_the_guest_xyz": "O -0.36 0.88 1.12; N 1.53 -0.23 -0.26; N -1.20 -0.58 -0.86; O -0.52 -2.51 0.81; Si 1.91 -0.38 -1.89; Si -2.23 0.47 -1.72; Si 2.78 0.02 0.82; Si -1.46 -1.65 1.90; Si -0.50 1.71 2.44; O 0.72 -0.38 -3.04; Si -2.05 -1.93 -1.41; O 0.64 2.58 -2.03; N -0.42 -1.12 3.14; O -1.47 3.01 -0.50"}, "highest_top": {"distance_from_the_lowest_site_Å": 1.6, "film's_bonds_changed_since_then": {"broken": {"Si–N": 2, "Si–Si": 1}, "made": {"Si–N": 3, "Si–O": 1}}, "neighbours_Å": "O 1.63, N 1.71, O 1.81, N 2.16", "guest's_Bader_charge_e": 1.75, "cell's_moment_μB": 0, "film's_strain_energy_eV": 6.16, "atoms_within_3.6_Å_of_the_guest_xyz": "O 0.69 -0.79 -1.25; N -1.16 -0.98 0.79; O 0.52 1.71 -0.30; N 1.39 -0.84 1.43; Si 2.03 -0.97 -0.19; Si -2.39 0.02 -0.01; N -1.80 1.25 -1.09; Si -0.26 -1.21 2.38; O -0.32 0.46 2.67; Si -0.94 2.57 -0.36; Si 1.82 1.69 -1.40; N 2.83 0.50 -0.71; Si 0.46 -0.33 -3.03; Si -2.04 -2.43 0.23; O -1.51 2.59 1.14; N -2.91 -1.38 -0.85; N 1.32 1.25 -3.00; N -1.12 -0.25 -3.34"}, "hops": [{"top_eV": 4.43, "neighbours_at_the_top_Å": "O 1.63, N 1.71, O 1.81, N 2.16", "next_site_eV": 2.26, "neighbours_there_Å": "N 1.55, N 1.57", "guest_moves_Å": 4.5, "film's_largest_move_Å": 2.1, "lesser_sites_passed": 2}, {"top_eV": 2.51, "neighbours_at_the_top_Å": "N 1.56, N 1.63", "next_site_eV": 0.78, "neighbours_there_Å": "N 1.61, N 1.66, N 1.81, Si 2.48", "guest_moves_Å": 1.7, "film's_largest_move_Å": 0.7, "lesser_sites_passed": 1}, {"top_eV": 3.78, "neighbours_at_the_top_Å": "N 1.54, N 1.78, N 1.99, Si 2.24", "next_site_eV": 2.63, "neighbours_there_Å": "N 1.59, N 1.63, O 1.77", "guest_moves_Å": 3.1, "film's_largest_move_Å": 1.3, "lesser_sites_passed": 1}, {"top_eV": 2.96, "neighbours_at_the_top_Å": "N 1.61, N 1.64, O 1.79", "next_site_eV": 0.45, "neighbours_there_Å": "N 1.63, N 1.69, O 1.76, Si 2.20", "guest_moves_Å": 2.6, "film's_largest_move_Å": 0.9, "lesser_sites_passed": 1}, {"top_eV": 2.65, "neighbours_at_the_top_Å": "N 1.76, N 2.11, Si 2.17, N 2.25", "next_site_eV": 2.44, "neighbours_there_Å": "N 1.78, N 1.80, Si 2.19", "guest_moves_Å": 2.1, "film's_largest_move_Å": 0.5}], "film's_bonds_changed_at_the_end": {"broken": {"Si–N": 1, "Si–Si": 1}, "made": {"Si–N": 2, "Si–O": 1}}, "lasting_change_in_the_film_eV": -4.4}}}, "doubts": ["Some of these results are doubtful; see the notes after them."], "notes_on_the_results": {"doubts": ["At the highest top in cell 1, the state in r²SCAN, r²SCAN+rVV10, HSE06 and DD-PBE0 has opposite spins on different atoms, but the structure was found without spin.", "In the single step over the highest top in cell 1, one of the film's atoms moves 0.7 Å, and the guest only 0.3 Å. That may be what frees the guest, or a lower chain may avoid it.", "At the lowest site in cell 2, the guest binds to or undoes a flaw of the cell's own (O with 3 bonds, Si with 5 bonds), which may hold some of the charge, and may be rarer in a real film.", "At the lowest site in cell 3, the guest binds to or undoes a flaw of the cell's own (N with 2 bonds), which may hold some of the charge, and may be rarer in a real film."]}, "run_times": ["further relaxations at one charge, in r²SCAN at the searches' cutoff, in our DFT code, 3 runs (111 atoms): 53 to 65 s each on one H100.", "a stretch of the search for hops, in r²SCAN at the searches' cutoff, in our DFT code, 8 runs (111 atoms): 320 to 1,058 s each on one H100.", "searches for saddles and their ends with a learned potential, and not DFT, 6 runs (111 atoms): 280 to 550 s each on one shared H100.", "saddles from proposed paths, in r²SCAN at the searches' cutoff, in our DFT code, 3 runs (111 atoms): 209 to 222 s each on one H100.", "bands that could complete a lower chain, in r²SCAN at the searches' cutoff, in our DFT code, 5 runs (111 atoms): 42 to 66 s each on one H100.", "single points in r²SCAN, with the search for lower states, in our DFT code, 12 runs (110 to 111 atoms): 36 to 505 s each on 8 vCPUs (AMD EPYC 9755).", "single points in r²SCAN, then r²SCAN+rVV10, then PBEsol, with the search for lower states, in our DFT code, 7 runs (111 atoms): 79 to 389 s each on 8 vCPUs (AMD EPYC 9755).", "single points in HSE06, then DD-PBE0, with the search for lower states, in our DFT code, 7 runs (111 atoms): 13 to 50 s each on one H100.", "relaxations of the film with the guest taken out, in r²SCAN at the searches' cutoff, in our DFT code, 3 runs (110 atoms): 199 to 745 s each on 4 vCPUs (AMD EPYC 9755)."]}